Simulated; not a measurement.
{"what": "Modifying a surface, as before an etch: added Br, on bare TiN(100)", "coverage": "1 Br atom in the cell, which is 1.4 per nm², or 1/8 for each (1×1) cell of the unreconstructed face", "series": "The coverage changes, through 1, 2, 4, 6, 8 and 12 in the cell.", "method": "Plane-wave PAW DFT in our DFT code, with a smooth cutoff centred on 570 eV, a shifted 4×4 mesh, a dipole correction, and Gaussian smearing of 0.2 eV, extrapolated to zero. Slabs and gases were relaxed in r²SCAN+rVV10. RPBE and rev-vdW-DF2 are single points on the r²SCAN+rVV10 structures and lattice, and of those only rev-vdW-DF2 has dispersion. The cell keeps the untreated lattice, so a modified layer can be strained. Energies have no zero-point, thermal or spin–orbit terms, and none is a barrier. Each slab's energy had a search for lower electronic states, spin-polarised ones included. Each gas is the lowest of a few shapes, in each functional's own lowest spin, which needn't be the measured ground state.", "starting_surface": "Ti₃₂N₃₂, over 71.4 Å². The slab was cut from the bulk crystal, with 4 atomic layers. The lowest 2 are held at the bulk's places.", "search": "Basin hopping with short anneals, on the learned potentials PET-MAD-XS and PET-MAD-S (1.6), which have no spin, tried 5,862 structures, with the added atoms on the surface, in its bonds and beneath it. The lowest structures with other added elements were also tried here, first on a learned potential. The surface's own atoms could move, but none was added or lost. A structure didn't count if a molecule had come off, if two like added atoms had bonded, if one lay among the held atoms, or if it stood over 6 Å above the starting top. DFT calculated 1 of them and relaxed 1, with PET-MAD-S choosing the optimiser's steps. DFT ranked them without spin, apart from the few that had a search for lower states. The lowest in this cell needn't be the real surface's form, nor one that it can reach.", "known_errors": "This surface's values haven't been checked against measurements. On elemental metals, r²SCAN+rVV10 overbound 14 measured adatoms by a mean 12% of their bonds (0.41 eV), and RPBE erred by 5%. Against nine measured enthalpies of reactions among main-group gases, the bare electronic energies were off by a mean 2% (0.16 eV) in r²SCAN+rVV10, 8% in RPBE, 5% in rev-vdW-DF2 and 2% in HSE06. Against four of tungsten's fluorides, which also lack spin–orbit coupling, r²SCAN+rVV10 overbound by a mean 7% (0.9 eV). Removal energies haven't been checked against measurements, and aren't etch rates. They can jump by several eV between coverages, with how well the hole heals. Of about 1,600 whose remaining atoms another calculation also reached, a fifth were over 10% lower with the rest in its lowest known form. RPBE's removal energies can be far below the others'. In one test each on Si, TiN and HfO₂, relaxing the slabs in RPBE at its own volume raised them by 1, 5 and 19% (up to 0.65 eV), which closed under a fifth of that difference. A second search, twice as hard and from another seed, ended over 0.05 eV a cell above or below the first in 3 of 78 plain overlayers, and in 33 of 76 rebuilt layers. Those 33 differed by a median 3% of the mean reaction energy (0.04 eV), and four by over 10%. On the same structures and one k-point, VASP differed from our DFT code by a mean 0.7% in both 173 reaction energies (0.01 eV) and 100 removal energies (0.03 eV). We relaxed six structures on this face again in r²SCAN+rVV10, on a slab with two more free layers. That raised their mean reaction energies by 1 to 5% (0.05 to 0.13 eV), and moved their changes of the work function by at most 4%.", "lowest_structure_in_r²SCAN+rVV10": "The added atoms lie on the surface, and break none of its back bonds.", "reaction_energies_eV (negative is downhill)": [{"reaction": "1/2 Br₂(g) → Br(surface)", "mean_from_the_starting_surface": {"r²SCAN+rVV10": -2.54, "RPBE": -1.92, "rev-vdW-DF2": -2.2}, "methods_on_its_sign": "they agree"}, {"reaction": "Br(g) → Br(surface)", "mean_from_the_starting_surface": {"r²SCAN+rVV10": -3.71, "RPBE": -3.04, "rev-vdW-DF2": -3.44}, "methods_on_its_sign": "they agree"}, {"reaction": "HBr(g) → Br(surface) + 1/2 H₂(g)", "mean_from_the_starting_surface": {"r²SCAN+rVV10": -2.02, "RPBE": -1.45, "rev-vdW-DF2": -1.75}, "methods_on_its_sign": "they agree"}], "taking_off_an_atom": {"about": "The energy to take one atom of the surface into the gas, alone or with ligands from within 5 Å. PET-MAD-S ranked up to 12 unlike atoms that have enough within that reach, mostly with only their own and the nearest others, and DFT relaxed what the easiest of those left behind. That had no further search, so each value is an upper bound on its reaction's energy in this cell. A lone atom was taken from a modified site. Bonds and moves are net changes, since a like atom can drop into the hole. Only these products were tried.", "from_this_surface": [{"leaves_as": "TiBr(g)", "its_unpaired_electrons_in_r²SCAN+rVV10": 3, "energy_eV": {"r²SCAN+rVV10": 7.88, "RPBE": 6.93, "rev-vdW-DF2": 8.24}, "methods_on_the_sign": "they agree", "bonds_cut": {"Ti–N": 5}, "its_ligands": "It had 1 of its 1 ligand already.", "atoms_tried": 2, "largest_move_of_the_rest_Å": 0.1}], "from_the_starting_surface": [{"leaves_as": "Ti(g)", "its_unpaired_electrons_in_r²SCAN+rVV10": 4, "energy_eV": {"r²SCAN+rVV10": 8.52, "RPBE": 8.07, "rev-vdW-DF2": 9.17}, "methods_on_the_sign": "they agree", "bonds_cut": {"Ti–N": 5}, "atoms_tried": 1, "largest_move_of_the_rest_Å": 0.13}]}, "the_modified_layer": {"about": "All in r²SCAN+rVV10, as means over each group. For the surface's own atoms, two numbers are the values before and after the modification. Bonds are judged by distance. A back bond joins two of the starting surface's atoms, other than H and terminal groups, and counts as broken once it's 25% longer or another atom has gone into it. ICOHP (more negative for a stronger covalent bond, and not a bond energy) and the bond order ICOBI come from our DFT code's own, still provisional projection, and compare only between bonds of the same elements. Bader's charges are left out where their basins are in doubt. Löwdin's depend on the projection, and show only trends.", "added_atoms": [{"atoms": "1 Br, bonded to 1 Ti", "height_over_those_Å": 2.51, "Bader_charge_e": -0.68, "Löwdin_charge_e": -0.46, "Br–Ti": {"length_Å": 2.512, "ICOHP_eV": -3.4, "ICOBI": 0.67}}], "lowest_and_highest_added_atom_over_the_starting_top_Å": [2.57, 2.57], "mean_distance_to_the_nearest_like_added_atom_Å": {"Br": 8.45}, "the_surface's_atoms": [{"atoms": "1 Ti, bonded to 1 Br of the added atoms", "rise_Å": 0.21, "Bader_charge_e": [1.84, 1.93], "change_of_Löwdin_charge_e": 0.03, "back_bonds_an_atom": {"before": 5.0, "kept": 5.0}, "kept_back_bonds": {"to": "N", "length_Å": [2.092, 2.139], "ICOHP_eV": [-3.52, -3.11], "ICOBI": [0.578, 0.495]}}], "broken_back_bonds_in_the_cell": 0}, "levels_eV": {"work_function_before_and_after": {"r²SCAN+rVV10": [2.8, 4.38], "RPBE": [2.63, 4.2], "rev-vdW-DF2": [3.19, 4.62]}, "its_change": {"r²SCAN+rVV10": 1.57, "RPBE": 1.57, "rev-vdW-DF2": 1.43}}, "other_structures": {"others_that_r²SCAN+rVV10_relaxed_to_within_0.01_to_0.2_eV_a_cell": 0}, "structure": {"about": "Relaxed in r²SCAN+rVV10, in Cartesian Å, and without its 32 deepest atoms.", "cell": [[8.449, 0.0, 0.0], [0.0, 8.449, 0.0], [0.0, 0.0, 26.0]], "added": ["Br 0.01 8.44 10.95"], "others": ["Ti 8.45 8.45 8.44", "N 4.22 6.34 8.38", "N 2.11 4.22 8.38", "N 4.22 2.11 8.38", "N 6.34 4.22 8.38", "N 8.45 2.13 8.33", "N 6.32 0.00 8.33", "N 2.13 0.00 8.33", "N 8.45 6.32 8.33", "Ti 2.11 6.34 8.24", "Ti 2.11 2.11 8.24", "Ti 6.34 6.34 8.24", "Ti 6.34 2.11 8.24", "Ti 4.22 4.22 8.24", "Ti 4.22 0.00 8.23", "Ti 0.00 4.22 8.23", "N 8.45 0.00 6.26", "N 4.22 0.00 6.24", "N 2.11 6.34 6.24", "N 0.00 4.22 6.24", "N 2.11 2.11 6.24", "N 6.34 6.34 6.24", "N 6.34 2.11 6.24", "N 4.22 4.22 6.24", "Ti 4.22 6.34 6.22", "Ti 2.11 4.22 6.22", "Ti 6.34 4.22 6.22", "Ti 4.22 2.11 6.22", "Ti 2.08 0.00 6.21", "Ti 0.00 6.37 6.21", "Ti 0.00 2.08 6.21", "Ti 6.36 0.00 6.21"]}, "run_times": ["r²SCAN+rVV10 relaxation of the starting surface in our DFT code, with other functionals' single points (64 atoms): 906 s on 16 vCPUs (AMD EPYC).", "r²SCAN+rVV10 relaxations of a gas in our DFT code, with other functionals' single points, 6 runs (1 to 2 atoms): 29 to 1,545 s each on 8 vCPUs (AMD EPYC, AMD EPYC 9755).", "relaxations with the treatment undone, on the learned potential PET-MAD-S (1.6): 18 s on 32 vCPUs (AMD EPYC 9755).", "r²SCAN+rVV10 relaxations of the surfaces that products leave behind, in our DFT code, with other functionals' single points, 2 runs (63 atoms): 399 to 1,086 s each on 32 vCPUs (AMD EPYC, AMD EPYC 9755).", "basin hopping on the learned potentials PET-MAD-XS and PET-MAD-S (1.6), 2 runs (65 atoms): 368 to 625 s each on 16 vCPUs (AMD EPYC, Intel Xeon).", "r²SCAN+rVV10 relaxations of a coverage's candidates in our DFT code, with other functionals' single points (65 atoms): 951 s on 32 vCPUs (AMD EPYC 9755).", "relaxations with a learned potential, and not DFT (65 atoms): 1 s on one shared H100.", "a look for atoms to remove, on the learned potential PET-MAD-S (1.6): 15 s on 32 vCPUs (AMD EPYC 9755)."]}